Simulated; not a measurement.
{"material": "amorphous SiO₂/largely crystalline HfO₂ with an oxide layer of 75% Sc and 25% Ag", "family": "dipole layers between amorphous silica and largely crystalline hafnia", "design": {"dopant": "Sc", "codopant": "Ag", "share": 25}, "added_cations_1e14_per_cm2": {"Ag": 1.81, "Sc": 5.44}, "method": "Learned potentials made this structure. NEP89 quenched the two films, and PET-MAD relaxed them, and then, with every mass set to 25 u, melted the middle of the stack at 5000 K, held it at 3200 K for 4.5 ps, cooled it to 1400 K in 9 ps and then to 100 K, and relaxed it. r²SCAN at 500 eV (PAW, Γ point, dipole correction) then relaxed it for up to 12 steps, towards 0.12 eV/Å. Atoms tagged 0 stayed where the potentials put them, and those tagged 2 moved as one body. The undoped stacks' and crystalline oxides' values were calculated beforehand in the DFT code, with the same PAW files. A threshold shift is the vacuum step of a blank, which is the same stack with a layer of HfO₂, less this stack's.", "check_against_measurements": "This method missed its check: for six elements, differences between mean shifts were 0.32 V off, where 0.25 was allowed and predicting no change gives 0.44. That supports a large change's direction, and not its size. The other quantities are unchecked. No measured shift was compared for Ag. Measured with Sc alone, in other stacks: −0.05 V for a whole film of its oxide, with fixed charge taken out (Adachi et al., ECS Transactions 11(4), 157, 2007).", "limits": "There is no silicon channel, gate metal or fixed charge, and the layer was put at the interface by hand. The potentials have no explicit long-range electrostatics. PET-MAD's energies favour large dipoles more than r²SCAN's do, so it probably exaggerates differences between layers. The slab's free faces can set its gap. The melt's height is fixed by an assumed volume for each oxide, which the added thickness mostly repeats.", "note": "This is one small glass. Its step scatters from glass to glass by 0.6 to 1.2 V, depending on the layer, so only the mean of many is a prediction. A state's shares are as the DFT code divides it among the atoms, and another division would give other shares.", "zero_of_the_shifts": "The blank only adds HfO₂ to HfO₂, which should shift nothing, yet its vacuum step lies 0.26 ± 0.05 V from that of the stack with no layer, for an unknown cause. So the zero of these shifts is unsure by about that much, and those from the blank were mostly more negative than the measured ones.", "threshold_shift_of_all_cells_V": {"mean": -0.388, "standard_error": 0.074, "cells": 125, "mean_from_the_stack_with_no_layer": -0.122}, "r2SCAN": {"vacuum_step_hafnia_less_silica_eV": -1.386, "slab_gap_eV": 3.316, "highest_filled_state_shares": {"O": 0.38, "Si": 0.0, "Hf": 0.03, "Sc": 0.02, "Ag": 0.58}, "lowest_empty_state_shares": {"O": 0.4, "Si": 0.0, "Hf": 0.56, "Sc": 0.01, "Ag": 0.02}, "threshold_shift_V": -0.404, "largest_force_left_eV_per_angstrom": 0.07, "dopants": {"Ag": {"effective_coordination_number": 4.81, "oxygen_bond_angstrom": 2.375, "share_of_its_oxygens_on_Si": 0.3, "share_of_its_oxygens_on_Hf": 0.8}, "Sc": {"effective_coordination_number": 4.65, "oxygen_bond_angstrom": 2.061, "share_of_its_oxygens_on_Si": 0.65, "share_of_its_oxygens_on_Hf": 0.46}}, "Si_O_Si_bridges": 41, "oxygens_on_one_Si": 14, "O_O_bonds": 0}, "structure_from_the_learned_potentials": {"cell_angstrom": [10.5, 10.5, 29.0], "elements": "O O Si O Si O Si O O O O Si O Si O O Si O O O O O O Si O O O O Si O O O Si Si Si O O Si O O Si O Si O O Si Si O O Si O Si Si O Si Si O O O O O O O O O O O Si O O Si Si Hf O O Hf O Hf Hf O O O O O O Hf O Hf O O O O O Hf Hf O Hf Hf O O Hf Hf O O Hf Hf Hf O O Hf O Hf O O O O O O Hf Hf O O O Hf O Hf O O O O O O O O O O O O Hf O O O Hf Hf O O O Sc O O Sc Ag Sc Sc Ag O O Sc Sc O O O", "tags": "111000110001001010101111110011110111101001001100010100001011100110110101222222112212222211212222122111211211212111222212121211211121111121121121111111111111111111", "positions_angstrom": [[7.288, 3.026, 10.697], [3.76, 5.667, 10.197], [0.734, 7.146, 11.444], [10.055, 2.446, 9.187], [4.059, 4.326, 6.237], [10.076, 6.903, 8.029], [1.826, 7.225, 14.152], [7.565, 1.458, 12.656], [9.13, 8.247, 6.15], [6.52, 6.773, 7.992], [8.006, 0.011, 6.082], [4.659, 0.141, 11.268], [5.602, 4.932, 6.171], [1.937, 6.441, 5.929], [1.329, 7.384, 9.955], [5.473, 0.71, 6.82], [5.116, 6.394, 10.824], [7.048, 4.171, 8.224], [8.116, 6.898, 12.83], [9.766, 10.467, 7.935], [8.837, 0.477, 10.427], [5.463, 7.792, 10.033], [3.707, 9.889, 10.126], [3.003, 0.799, 9.653], [4.882, 3.436, 9.54], [10.073, 8.277, 11.645], [3.003, 5.303, 5.391], [2.064, 6.485, 7.554], [7.62, 0.326, 11.456], [3.479, 3.451, 14.462], [2.091, 3.578, 9.746], [5.188, 6.512, 12.422], [3.913, 1.186, 6.664], [8.485, 8.033, 11.741], [6.408, 3.965, 9.699], [6.191, 0.16, 10.73], [1.894, 7.447, 12.536], [9.46, 9.825, 6.445], [6.366, 5.394, 10.444], [7.665, 1.368, 8.277], [1.809, 9.397, 6.186], [7.989, 7.933, 10.167], [6.841, 5.403, 7.168], [6.835, 9.361, 8.196], [7.901, 9.49, 12.376], [0.872, 2.537, 10.148], [6.793, 7.977, 9.051], [0.389, 10.054, 5.661], [3.007, 0.001, 5.954], [3.738, 4.862, 15.181], [3.948, 2.685, 5.945], [3.513, 4.313, 9.317], [1.074, 7.456, 8.39], [0.328, 6.162, 5.624], [9.141, 1.09, 8.951], [9.542, 6.713, 6.502], [9.213, 3.939, 17.146], [3.537, 4.511, 7.718], [3.851, 1.597, 10.874], [5.539, 3.225, 12.719], [0.081, 5.708, 11.733], [3.166, 1.264, 8.109], [1.465, 8.93, 7.749], [0.364, 2.753, 11.654], [4.57, 0.21, 12.854], [2.218, 7.992, 5.424], [10.017, 1.125, 13.724], [7.069, 3.034, 12.336], [8.254, 5.712, 6.389], [1.462, 1.014, 10.021], [6.946, 0.243, 7.326], [0.501, 2.314, 13.228], [9.805, 8.818, 23.172], [2.802, 2.321, 21.603], [8.05, 4.725, 23.598], [8.054, 0.91, 22.083], [9.8, 2.323, 21.6], [4.552, 0.91, 22.086], [4.63, 5.377, 18.109], [9.316, 0.81, 18.307], [2.802, 7.568, 21.586], [1.053, 9.962, 23.604], [9.794, 8.934, 17.498], [8.056, 9.967, 23.604], [9.804, 5.041, 21.784], [6.304, 8.819, 23.176], [6.302, 10.295, 21.794], [1.055, 6.156, 22.066], [6.534, 3.992, 17.882], [1.263, 1.127, 19.841], [4.55, 9.966, 23.609], [5.937, 9.196, 17.785], [9.808, 7.569, 21.584], [2.804, 3.574, 23.184], [6.303, 3.577, 23.18], [8.051, 2.281, 23.555], [0.723, 10.469, 18.228], [9.802, 3.575, 23.182], [9.805, 10.295, 21.788], [2.959, 6.702, 18.04], [4.481, 10.479, 18.389], [7.992, 5.487, 17.539], [4.555, 2.279, 23.56], [7.989, 2.709, 19.638], [6.199, 7.862, 19.443], [1.053, 0.91, 22.082], [8.241, 2.332, 17.605], [0.816, 8.93, 19.653], [1.053, 7.52, 23.542], [9.732, 7.682, 19.374], [1.054, 4.719, 23.6], [2.728, 2.495, 19.44], [0.993, 0.588, 16.369], [4.356, 3.855, 19.425], [6.303, 5.042, 21.778], [8.056, 7.526, 23.537], [6.298, 2.321, 21.599], [2.805, 5.039, 21.786], [2.688, 8.012, 19.522], [8.054, 6.159, 22.064], [0.296, 6.639, 14.582], [4.555, 4.723, 23.6], [2.094, 8.615, 14.887], [2.803, 8.817, 23.174], [9.919, 6.487, 17.628], [7.821, 9.933, 17.484], [1.049, 2.276, 23.557], [4.661, 6.422, 19.927], [7.803, 8.935, 15.744], [9.975, 9.23, 14.528], [6.305, 7.572, 21.585], [1.928, 1.502, 13.408], [4.511, 9.004, 19.856], [6.224, 6.596, 17.838], [0.27, 3.666, 14.058], [2.701, 9.545, 18.128], [4.557, 7.526, 23.537], [8.0, 8.895, 19.37], [6.038, 2.677, 19.535], [2.803, 10.294, 21.79], [1.004, 6.414, 19.828], [4.542, 1.225, 20.03], [4.554, 6.158, 22.065], [9.458, 7.745, 15.768], [7.871, 4.193, 13.141], [3.241, 4.626, 16.755], [1.45, 3.816, 18.742], [3.877, 2.14, 13.033], [6.409, 1.186, 18.191], [3.369, 1.601, 17.815], [6.5, 5.79, 13.707], [10.011, 3.687, 19.746], [8.463, 0.023, 14.365], [1.153, 10.335, 14.581], [1.978, 2.555, 16.027], [2.808, 6.035, 14.583], [8.13, 6.287, 19.716], [1.321, 5.522, 17.908], [9.72, 5.216, 13.403], [7.957, 1.031, 16.049], [8.139, 6.161, 15.63], [5.281, 5.346, 15.246]]}, "structure_after_r2SCAN": {"cell_angstrom": [10.5, 10.5, 29.0], "elements": "O O Si O Si O Si O O O O Si O Si O O Si O O O O O O Si O O O O Si O O O Si Si Si O O Si O O Si O Si O O Si Si O O Si O Si Si O Si Si O O O O O O O O O O O Si O O Si Si Hf O O Hf O Hf Hf O O O O O O Hf O Hf O O O O O Hf Hf O Hf Hf O O Hf Hf O O Hf Hf Hf O O Hf O Hf O O O O O O Hf Hf O O O Hf O Hf O O O O O O O O O O O O Hf O O O Hf Hf O O O Sc O O Sc Ag Sc Sc Ag O O Sc Sc O O O", "tags": "111000110001001010101111110011110111101001001100010100001011100110110101222222112212222211212222122111211211212111222212121211211121111121121121111111111111111111", "positions_angstrom": [[7.322, 3.016, 10.661], [3.794, 5.666, 10.219], [0.772, 7.195, 11.401], [10.055, 2.446, 9.187], [4.059, 4.326, 6.237], [10.076, 6.903, 8.029], [1.852, 7.219, 14.073], [7.55, 1.402, 12.578], [9.13, 8.247, 6.15], [6.52, 6.773, 7.992], [8.006, 0.011, 6.082], [4.657, 0.059, 11.198], [5.602, 4.932, 6.171], [1.937, 6.441, 5.929], [1.401, 7.391, 9.932], [5.473, 0.71, 6.82], [5.155, 6.383, 10.853], [7.048, 4.171, 8.224], [8.2, 6.854, 12.746], [9.766, 10.467, 7.935], [8.848, 0.446, 10.405], [5.488, 7.791, 10.066], [3.664, 9.84, 10.077], [2.991, 0.774, 9.636], [4.896, 3.439, 9.543], [10.085, 8.297, 11.521], [3.003, 5.303, 5.391], [2.064, 6.485, 7.554], [7.591, 0.279, 11.373], [3.458, 3.406, 14.307], [2.112, 3.586, 9.712], [5.26, 6.492, 12.45], [3.913, 1.186, 6.664], [8.515, 8.003, 11.662], [6.422, 3.966, 9.696], [6.179, 0.115, 10.63], [1.887, 7.612, 12.491], [9.46, 9.825, 6.445], [6.395, 5.389, 10.447], [7.665, 1.368, 8.277], [1.809, 9.397, 6.186], [8.023, 7.888, 10.102], [6.841, 5.403, 7.168], [6.835, 9.361, 8.196], [7.869, 9.434, 12.273], [0.89, 2.562, 10.108], [6.793, 7.977, 9.051], [0.389, 10.054, 5.661], [3.007, 0.001, 5.954], [3.682, 4.82, 14.99], [3.948, 2.685, 5.945], [3.537, 4.324, 9.319], [1.074, 7.456, 8.39], [0.328, 6.162, 5.624], [9.141, 1.09, 8.951], [9.542, 6.713, 6.502], [9.167, 4.01, 16.791], [3.537, 4.511, 7.718], [3.893, 1.545, 10.824], [5.57, 3.172, 12.671], [0.183, 5.736, 11.703], [3.166, 1.264, 8.109], [1.465, 8.93, 7.749], [0.368, 2.844, 11.593], [4.581, 0.095, 12.781], [2.218, 7.992, 5.424], [10.064, 1.092, 13.511], [7.097, 2.999, 12.294], [8.254, 5.712, 6.389], [1.464, 1.029, 10.03], [6.946, 0.243, 7.326], [0.561, 2.288, 13.112], [9.765, 8.921, 22.815], [2.762, 2.424, 21.246], [8.01, 4.828, 23.241], [8.014, 1.013, 21.726], [9.76, 2.426, 21.243], [4.512, 1.013, 21.729], [4.606, 5.472, 17.714], [9.286, 0.885, 17.998], [2.762, 7.671, 21.229], [1.013, 10.065, 23.247], [9.769, 9.004, 17.205], [8.016, 10.07, 23.247], [9.764, 5.144, 21.427], [6.264, 8.922, 22.819], [6.262, 10.398, 21.437], [1.015, 6.259, 21.709], [6.538, 4.063, 17.593], [1.241, 1.232, 19.495], [4.51, 10.069, 23.252], [5.895, 9.288, 17.449], [9.768, 7.672, 21.227], [2.764, 3.677, 22.827], [6.263, 3.68, 22.822], [8.011, 2.384, 23.198], [0.69, 10.546, 17.918], [9.762, 3.678, 22.825], [9.765, 10.398, 21.431], [2.942, 6.809, 17.676], [4.429, 10.572, 18.029], [7.972, 5.542, 17.335], [4.515, 2.382, 23.203], [7.949, 2.745, 19.319], [6.132, 7.968, 19.102], [1.013, 1.012, 21.725], [8.21, 2.401, 17.278], [0.789, 9.023, 19.349], [1.013, 7.623, 23.185], [9.72, 7.777, 19.061], [1.014, 4.822, 23.243], [2.702, 2.6, 19.075], [0.963, 0.61, 16.052], [4.326, 3.958, 19.047], [6.263, 5.145, 21.421], [8.016, 7.629, 23.18], [6.258, 2.424, 21.242], [2.765, 5.142, 21.429], [2.666, 8.099, 19.172], [8.014, 6.262, 21.707], [0.35, 6.574, 14.496], [4.515, 4.826, 23.243], [2.084, 8.55, 14.916], [2.763, 8.92, 22.817], [9.884, 6.556, 17.334], [7.781, 10.008, 17.191], [1.009, 2.379, 23.2], [4.614, 6.53, 19.558], [7.798, 8.981, 15.47], [10.011, 9.179, 14.254], [6.265, 7.675, 21.228], [1.975, 1.46, 13.226], [4.47, 9.121, 19.52], [6.231, 6.686, 17.523], [0.335, 3.608, 14.011], [2.657, 9.628, 17.801], [4.517, 7.628, 23.18], [7.958, 8.958, 19.047], [5.994, 2.755, 19.183], [2.763, 10.396, 21.433], [0.994, 6.512, 19.487], [4.492, 1.323, 19.67], [4.514, 6.261, 21.708], [9.435, 7.775, 15.523], [7.908, 4.143, 13.112], [3.082, 4.667, 16.523], [1.379, 3.907, 18.424], [3.932, 2.068, 12.967], [6.368, 1.272, 17.834], [3.324, 1.696, 17.451], [6.588, 5.8, 13.753], [9.939, 3.755, 19.38], [8.504, 0.019, 14.148], [1.204, 10.263, 14.333], [1.526, 2.808, 15.945], [2.871, 6.006, 14.273], [8.121, 6.347, 19.405], [1.298, 5.622, 17.581], [9.772, 5.165, 13.312], [7.952, 1.08, 15.75], [8.068, 6.196, 15.374], [5.215, 5.308, 15.27]]}, "run_times": ["melt and quench of 2 cells with the learned potential PET-MAD, 64 runs (162 atoms): 1,986 to 4,595 s each on 4 vCPUs (AMD EPYC, Intel Xeon).", "r²SCAN relaxation, 125 runs (162 atoms): 136 to 668 s each on 16 vCPUs (AMD EPYC, Intel Xeon).", "HSE06 single point, 4 runs (162 atoms): 524 to 683 s each on 16 vCPUs (AMD EPYC)."]}